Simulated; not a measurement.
{"formula": "LaAgSb2", "space_group": "P4/nmm", "property": "the elastic constants, and the bulk, shear and Young's moduli", "method": {"name": "small strains, starting from the crystal as relaxed in vdW-DF-cx", "program": "VASP 6.6.1", "run_in": "vdW-DF-cx", "as_run": ["VASP strained the relaxed crystal, in vdW-DF-cx."], "in_general": "The cell is strained slightly along each independent direction, its atoms are relaxed, and the elastic constants are read from the stresses, in the ground state's own method and magnetic order. The moduli are Hill's means for a dense polycrystal at 0 K. They say how a perfect crystal gives at first, and nothing of when it yields or breaks. Our DFT code, VASP or ABINIT gives the forces and stresses, and our own scripts fit the constants to them. Outside our DFT code they also relax the atoms, and they correct VASP's stress for its cutoff."}, "notes": ["VASP strained the relaxed crystal, in vdW-DF-cx."], "caution": "Some of these results are doubtful; see the notes after them.", "structure": {"origin_choice": 2, "cell": {"a": 4.393, "c": 10.66}, "sites": [["La", "2c", 0.25, 0.25, 0.2584], ["Ag", "2a", 0.75, 0.25, 0], ["Sb", "2b", 0.75, 0.25, 0.5], ["Sb", "2c", 0.25, 0.25, 0.8283]], "relaxed_in": "vdW-DF-cx", "starting_structure": "a calculated one from the Materials Project"}, "values": {"bulk_modulus_in_GPa": 70, "shear_modulus_in_GPa": 36, "Young's_modulus_in_GPa": 92}, "notes_on_the_results": {"notes": ["Elastic constants in GPa (atoms relaxed under strains of about 2%, x along a and y in the plane of a and b): C₁₁ = 122, C₁₂ = 57.2, C₁₃ = 49.8, C₃₃ = 85.2, C₄₄ = 36.2, C₆₆ = 57.2.", "A polycrystal, by Hill's mean: bulk modulus 69.9 GPa, shear modulus 35.9 GPa, Young's modulus 91.9 GPa, Poisson's ratio 0.28.", "A strain moves atoms by up to 0.06 Å, so a constant may depend on the strain's size."]}, "run_times": {"this_calculation": ["The learned potential PET-OMat, finite-difference Hessian to precondition DFT's relaxation, 5 runs (8 atoms): 10 to 15 s each on 4 vCPUs (AMD EPYC), summing to 63 s.", "VASP, vdW-DF-cx relaxation in a fixed cell for the elastic constants, 5 runs (8 atoms, 1,792 k-points): from 13 min (2 steps) to 2.0 h (5 steps) on 16 vCPUs (AMD EPYC), summing to 4.9 h.", "VASP, vdW-DF-cx single point for the elastic constants (8 atoms, 1,792 k-points): 7.7 min on 16 vCPUs (AMD EPYC).", "Together these used 81 vCPU-hours."]}}